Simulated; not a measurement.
{"subject": "cubic SrTiO₃ with Ce on 3.7% of the Ti sites (6.2×10²⁰ cm⁻³)", "series": ["Dopants on 3.7% of the Ti sites of cubic SrTiO₃ (6.2×10²⁰ cm⁻³)", "Ce on Ti in cubic SrTiO₃"], "host": {"name": "cubic SrTiO₃", "space_group": "Pm-3m", "conventional_vectors_ang": {"a": [3.907, 0.0, 0.0], "b": [0.0, 3.907, 0.0], "c": [0.0, 0.0, 3.907]}, "about": "Its lattice was relaxed beforehand in our DFT code, with r²SCAN. It's kept cubic, as at room temperature, though its octahedra would turn at 0 K.", "conduction_edge_at": "Γ", "valence_edge_at": "R"}, "cell": {"about": "One neutral dopant in a periodic cell with the undoped lattice, so the dopants form an ordered array, all of them substitutional, with no pairs, clusters or compensating defects. It doesn't show whether so much can be dissolved, or how much of it would be active in a real sample. In particular, one neutral dopant can't form a negative DX centre by taking another's electron.", "formula": "Sr27Ti26O81Ce", "nearest_dopants_apart_ang": 11.7, "vectors_ang": [[11.72, 0.0, 0.0], [0.0, 11.72, 0.0], [0.0, 0.0, 11.72]]}, "structure": {"method": "r²SCAN in VASP 6.6.1 (our patched build), on a k-mesh of 3×3×3, through Γ, with our own optimiser. PBEsol first relaxed 6 starts with no symmetry in a cell of 80 atoms: the dopant on its site, with its neighbours moved out or in, with a bond broken in either of two ways, and shaken. r²SCAN then relaxed the lowest few there, each with the symmetry that it nearly had, and the best once more with no symmetry and a bond stretched. The lowest, and up to three others that might be lower at this concentration, were then relaxed in this cell. A form with less symmetry is taken only if it's lower by about 0.03 eV. In r²SCAN, a dopant whose valence differs from the replaced atom's began with a moment, and unless one is given lost it, or was lower without it. A hybrid's own relaxation, which wasn't run, might trap a carrier that this leaves free.", "site": "Ti site, beside 6 O", "point_group": "m-3m", "keeps_the_site's_symmetry": true, "dopant's_move_ang": 0.0, "bonds_ang": ["O 2.118", "O 2.118", "O 2.118", "O 2.118", "O 2.118", "O 2.118"], "the_replaced_atom's_bonds_ang": ["O 1.953", "O 1.953", "O 1.953", "O 1.953", "O 1.953", "O 1.953"], "atoms_near_the_dopant_ang": ["Ce 0.000 0.000 0.000", "O -2.118 0.000 0.000", "O 0.000 -2.118 0.000", "O 0.000 0.000 -2.118", "O 0.000 0.000 2.118", "O 0.000 2.118 0.000", "O 2.118 0.000 0.000", "Sr -2.006 -2.006 -2.006", "Sr -2.006 -2.006 2.006", "Sr -2.006 2.006 -2.006", "Sr -2.006 2.006 2.006", "Sr 2.006 -2.006 -2.006", "Sr 2.006 -2.006 2.006", "Sr 2.006 2.006 -2.006", "Sr 2.006 2.006 2.006", "Ti 0.000 0.000 3.970", "Ti 0.000 0.000 -3.970", "Ti 0.000 3.970 0.000", "Ti 0.000 -3.970 0.000", "Ti 3.970 0.000 0.000", "Ti -3.970 0.000 0.000"], "notes": ["Some starts went lower by distorting the host throughout the cell, and those forms weren't taken."]}, "lattice_strain": {"method": "r²SCAN in VASP 6.6.1 (our patched build): the doped cell's stress, less the undoped cell's and corrected for the plane waves' cutoff and the forces left on its atoms, over the host's stiffness. This is the strain that would free the cell, to first order, averaged over the dopant's orientations. It includes the free carriers' own effect. The bands below are at the undoped lattice, and the gap's further change is the undoped host's under this strain, in r²SCAN.", "known_error": "Against measured lattices, for 17 dopants in Si, Ge, diamond, GaAs, GaSb and two oxides, the median error in the strain over the dopants' density was 0.25 Å³, or 9%, with every sign right, which passed our check. In those oxides, Nb's in SrTiO₃ was 1% too large, and Sn's in In₂O₃ 37% too small. It has no layered host.", "mean_linear_strain_percent": 0.497, "linear_strain_over_the_dopants'_density_ang3": 7.99, "gap's_further_change_eV": -0.033}, "bands": {"method": "Each method is a self-consistent run in VASP 6.6.1 (our patched build) on the structure above, with a Gaussian smearing of 0.08 eV and no spin–orbit coupling. Our own script unfolds its orbitals by projecting them on the host's Bloch states. A doped cell's band edge is where most of the weight of the host's edge state has gone, so the dopant's own states may lie in the gap beyond it. Where the dopant splits degenerate states, an edge or valley is the mean of those that fold onto one k-point of the cell. Changes are from the same cell with no dopant, and an edge's own shift is against the mean potential at the cores of the host's atoms beyond the dopant's neighbours. A share on an atom is that of the weight within all the atoms' spheres. Carriers count as free where over half of their orbital (or 35%, if that gives a whole number of them) lies on the host's few states nearest the edge, or nearly all on its nearest dozen, and the edge itself holds some. Two filled orbitals that share one such state evenly count as one. The plane waves reach 430 eV, with the PAW files Ce_GW, O_GW, Sr_sv and Ti_sv. Levels are from the doped cell's valence edge, and their ranges are over the k-points that were run. The dopant's own are the states with over a quarter of their weight on it, within the energies that were looked at.", "known_error": "For 11 isovalent dopants in tetrahedral hosts and In₂O₃, HSE06's change of gap, with the lattice free, always had the measured sign, and a median error of 0.02 eV, or 18% (15 to 34% in the meta-GGAs). It missed our check on the differences between one host's dopants. In our tests on F in ZnO and Al in Si, a cutoff of 620 eV with finer grids moved the meta-GGAs' change of gap, Fermi level and mass by at most 1%. For Al in 54 atoms of Si, a finer k-mesh moved HSE06's by 3%, 1% and under 1%. The array's shape matters. For 147 dopants in two shapes of cell, scaled to one concentration, r²SCAN's change of gap differed by a median of 0.012 eV (28% of it), and for one in ten by over 0.04 eV, or more than its own size.", "r²SCAN, a meta-GGA": {"k_mesh": "4×4×4, shifted off Γ", "spin": "It was run without spin.", "outcome": "It gives no free carriers.", "undoped_gap_eV": 2.279, "gap_change_eV": 0.052, "conduction_edge": {"shift_eV": 0.026, "weight_kept_percent": 83, "on_the_dopant_percent": 0.1, "split_between": [{"shift_eV": 0.026, "weight_percent": 83}, {"shift_eV": 0.332, "weight_percent": 15}]}, "valence_edge": {"shift_eV": -0.026, "weight_kept_percent": 99, "on_the_dopant_percent": 0.0, "split_between": [{"shift_eV": -0.082, "weight_percent": 7}, {"shift_eV": -0.021, "weight_percent": 92}]}, "gap_between_the_cell's_filled_and_empty_bands_at_the_k_points_run_eV": 2.327, "conduction_band_at_the_level_that_one_electron_for_each_dopant_would_reach": {"slope_over_the_undoped_band's": 1.01, "at_each_pair_of_k_points": [0.99, 1.01, 1.01, 1.01], "with_only_the_seven_nearest_put_down_to_the_array": 1.01, "with_the_array's_own_slowing": 0.99, "weight_kept_percent": 75, "on_the_dopant_percent": 0.2, "on_the_replaced_atom_when_undoped_percent": 3.6}, "dopant's_own_levels": [{"shell": "f", "lies": "in the conduction band", "mean_eV": 3.37, "range_eV": [2.91, 3.95], "filled_percent": 0, "on_the_dopant_percent": 57}], "energies_looked_at_eV": [-1.2, 4.2]}, "TASK, a meta-GGA made for band gaps": {"k_mesh": "4×4×4, shifted off Γ", "spin": "It was run without spin.", "outcome": "It gives no free carriers.", "undoped_gap_eV": 2.708, "gap_change_eV": 0.054, "conduction_edge": {"shift_eV": 0.033, "weight_kept_percent": 81, "on_the_dopant_percent": 0.1, "split_between": [{"shift_eV": 0.033, "weight_percent": 81}, {"shift_eV": 0.323, "weight_percent": 17}]}, "valence_edge": {"shift_eV": -0.021, "weight_kept_percent": 99, "on_the_dopant_percent": 0.0, "split_between": [{"shift_eV": -0.072, "weight_percent": 10}, {"shift_eV": -0.015, "weight_percent": 89}]}, "gap_between_the_cell's_filled_and_empty_bands_at_the_k_points_run_eV": 2.753, "conduction_band_at_the_level_that_one_electron_for_each_dopant_would_reach": {"slope_over_the_undoped_band's": 1.02, "at_each_pair_of_k_points": [1.0, 1.04, 1.04, 0.98], "with_only_the_seven_nearest_put_down_to_the_array": 1.01, "with_the_array's_own_slowing": 0.99, "weight_kept_percent": 74, "on_the_dopant_percent": 0.1, "on_the_replaced_atom_when_undoped_percent": 3.6}, "dopant's_own_levels": [{"shell": "f", "lies": "in the conduction band", "mean_eV": 3.68, "range_eV": [3.25, 4.29], "filled_percent": 0, "on_the_dopant_percent": 61}], "energies_looked_at_eV": [-1.2, 4.6]}, "LAK, a meta-GGA made for gaps and bonding": {"k_mesh": "4×4×4, shifted off Γ", "spin": "It was run without spin.", "outcome": "It gives no free carriers.", "undoped_gap_eV": 2.488, "gap_change_eV": 0.054, "conduction_edge": {"shift_eV": 0.027, "weight_kept_percent": 82, "on_the_dopant_percent": 0.1, "split_between": [{"shift_eV": 0.027, "weight_percent": 82}, {"shift_eV": 0.34, "weight_percent": 15}]}, "valence_edge": {"shift_eV": -0.027, "weight_kept_percent": 99, "on_the_dopant_percent": 0.0, "split_between": [{"shift_eV": -0.084, "weight_percent": 7}, {"shift_eV": -0.022, "weight_percent": 91}]}, "gap_between_the_cell's_filled_and_empty_bands_at_the_k_points_run_eV": 2.537, "conduction_band_at_the_level_that_one_electron_for_each_dopant_would_reach": {"slope_over_the_undoped_band's": 1.01, "at_each_pair_of_k_points": [0.98, 1.01, 1.01, 1.01], "with_only_the_seven_nearest_put_down_to_the_array": 1.01, "with_the_array's_own_slowing": 0.99, "weight_kept_percent": 75, "on_the_dopant_percent": 0.2, "on_the_replaced_atom_when_undoped_percent": 3.6}, "dopant's_own_levels": [{"shell": "f", "lies": "in the conduction band", "mean_eV": 3.54, "range_eV": [3.01, 4.13], "filled_percent": 0, "on_the_dopant_percent": 57}], "energies_looked_at_eV": [-1.2, 4.4]}, "no_result": {"HSE06": "It wasn't run in this cell."}, "agreement": "The methods agree on the number of free carriers. At the undoped lattice the gap widens in r²SCAN, TASK and LAK."}, "run_times": ["PBEsol relaxation of a doped cell in VASP, 6 runs (80 atoms): 827 to 2,644 s each on 8 vCPUs (AMD EPYC).", "r²SCAN relaxation of a doped cell in VASP (80 atoms): 1,570 s on 16 vCPUs (Intel Xeon).", "r²SCAN relaxation of a doped cell in VASP, 3 runs (80 to 135 atoms): 3,321 to 9,403 s each on 32 vCPUs (AMD EPYC, Intel Xeon).", "r²SCAN stress of the doped cell in VASP (135 atoms): 2,979 s on 32 vCPUs (Intel Xeon).", "r²SCAN stress of the undoped cell in VASP (135 atoms): 1,156 s on 32 vCPUs (AMD EPYC).", "r²SCAN bands of the doped cell in VASP (135 atoms): 1,290 s on 32 vCPUs (Intel Xeon).", "r²SCAN bands of the undoped cell in VASP (135 atoms): 1,382 s on 32 vCPUs (AMD EPYC).", "TASK bands of the doped cell in VASP (135 atoms): 1,309 s on 32 vCPUs (AMD EPYC).", "TASK bands of the undoped cell in VASP (135 atoms): 2,376 s on 32 vCPUs (AMD EPYC).", "LAK bands of the doped cell in VASP (135 atoms): 1,811 s on 32 vCPUs (AMD EPYC).", "LAK bands of the undoped cell in VASP (135 atoms): 1,164 s on 32 vCPUs (AMD EPYC)."]}